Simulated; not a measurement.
{"formula": "K2Ti2Se5", "space_group": "C2/c", "property": "orbital make-up of the electronic states", "method": {"name": "r²SCAN+rVV10, with Löwdin's projections of the states", "program": "our DFT code", "known_error": "In our tests on 61 crystals, our DFT code and VASP agreed within 0.05 eV on a centre and 1 point on a share nine times in ten, but another choice of orbitals often changes a share by 10 to 60% of itself, and typically moves a centre by 0.1 eV, or by 0.3 for an early metal's d and 0.7 for a metal's p."}, "notes": ["Our DFT code projects the states on free atoms' orbitals, made orthogonal by Löwdin's method, and our own script averages over energy, so counts and shares are approximate.", "A shell's centre is the mean energy of the middle 80% of its filled states, over all its element's atoms, and its marks are the means around their 10% and 90% points. Its count includes its share of the bonds, so a formally empty shell has one too.", "Energies are from the valence-band top, and states are counted down to −17 eV. A shell may have gaps between its marks, so its centre is a mean and needn't be a level. Weight in a distant band can pull a mark far out, and the centre too.", "The shares of the highest filled and the lowest empty state are means over any states that are degenerate with them. Those within 0.3 eV can differ, since a flatter band nearby can outweigh that state.", "The rest of the states lies in shells that aren't named, such as most elements' outer s, or in no orbital, as between the atoms. Most metals' empty p shells aren't projected on, so their neighbours' counts and shares take in part of that weight.", "These states are calculated without spin–orbit coupling, which would split Se 4p.", "The remaining notes are on the crystal's structure and ground state.", "The gap in r²SCAN+rVV10 is typically 20 to 30% too narrow, by our tests."], "structure": {"cell": {"a": 10.84, "b": 7.639, "c": 12.282, "beta": 108.1}, "sites": [["K", "8f", 0.2202, 0.1595, 0.3136], ["Ti", "8f", 0.097, 0.3461, 0.9419], ["Se", "4e", 0, 0.799, 0.25], ["Se", "8f", 0.0178, 0.3704, 0.1116], ["Se", "8f", 0.1903, 0.0476, 0.0363]], "relaxed_in": "r²SCAN+rVV10", "starting_structure": "a calculated one from the Open Quantum Materials Database"}, "values": {"filled_shells": {"K 3p": {"electrons_per_atom": 6.0, "centre_eV": -13.2, "lower_mark_eV": -13.3, "upper_mark_eV": -12.9}, "Ti 3d": {"electrons_per_atom": 2.6, "centre_eV": -2.09, "lower_mark_eV": null, "upper_mark_eV": -0.8}, "Se 4p": {"electrons_per_atom": 4.7, "centre_eV": -1.91, "lower_mark_eV": -3.4, "upper_mark_eV": -0.5}}, "shares_within_0.3_eV_of_the_valence_band_top_percent": {"Se 4p": 89, "Ti 3d": 8, "the rest": 3}, "shares_within_0.3_eV_of_the_conduction_band_bottom_percent": {"Ti 3d": 85, "Se 4p": 10, "the rest": 5}, "shares_of_the_highest_filled_state_percent": {"Se 4p": 81, "Ti 3d": 16, "the rest": 2}, "shares_of_the_lowest_empty_state_percent": {"Ti 3d": 89, "Se 4p": 7, "the rest": 4}}, "ground_state": {"method": "r²SCAN+rVV10", "program": "our DFT code", "energy_above_hull_meV_per_atom": 23, "magnetic_order": "none"}, "notes_on_the_results": {"notes": ["Part of Ti 3d lies far down, among the s bands, which pull its lower mark down to −5.7 eV, so that isn't given as a value.", "The highest energy at which K 3p holds most of the states is −13.11 eV, and the next band begins 0.15 eV above that."]}, "run_times": {"this_property": ["Our DFT code, r²SCAN+rVV10 single point with density of states (18 atoms, 48 k-points, 405-point k-mesh for the density of states): 76 s on 16 vCPUs (Intel Xeon)."]}}